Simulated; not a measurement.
{"formula": "SrZn2Bi2", "space_group": "I4/mmm", "property": "electric field gradients and quadrupole couplings", "method": {"name": "r²SCAN+rVV10", "program": "dft", "known_error": "In our tests on 74 crystals, 83 quadrupole couplings of various elements lay typically 10% from the measured ones, and within 25% four times in five, though small ones can be far off."}, "notes": ["The gradients are for atoms at rest. Vzz is the tensor's principal value of largest size. A coupling is the size of eQVzz/h, for the isotope's tabulated quadrupole moment Q (Stone, IAEA, INDC(NDS)-0833, 2021, and for Bi arXiv:2503.19488). The gradients are calculated with harder PAW data than usual, which can change the gradients at elements other than Bi by about a tenth.", "Spin–orbit coupling is left out, which can move the gradients at and beside Bi. In our tests it moved some heavy elements' by next to nothing, and Bi's in Bi₂Se₃ by over half."], "caution": "Some of these results are doubtful; see the notes after them.", "values": {"sites": {"Sr": {"Vzz_1e21_V_per_m2": -0.56, "asymmetry": 0.0, "isotope": "87Sr", "quadrupole_coupling_size_MHz": 4.1, "highest_NQR_line_MHz": 0.683}, "Zn": {"Vzz_1e21_V_per_m2": -5.72, "asymmetry": 0.0, "isotope": "67Zn", "quadrupole_coupling_size_MHz": 16.9, "highest_NQR_line_MHz": 5.06}, "Bi": {"Vzz_1e21_V_per_m2": -52.6, "asymmetry": 0.0, "Vzz_axis": "along c", "isotope": "209Bi", "quadrupole_coupling_size_MHz": 536, "highest_NQR_line_MHz": 89.4}}}, "structure": {"cell": {"a": 5.006, "c": 10.718}, "sites": [["Sr", "2a", 0, 0, 0], ["Zn", "4e", 0, 0, 0.3892], ["Bi", "4d", 0, 0.5, 0.25]], "relaxed_in": "r²SCAN+rVV10", "starting_structure": "a calculated one from the Alexandria database"}, "ground_state": {"method": "r²SCAN+rVV10", "program": "dft", "energy_above_hull_meV_per_atom": 117, "magnetic_order": "none"}, "notes_on_the_results": {"notes": ["By Löwdin's projections, Bi's p orbital along the axis of Vzz holds 1.45 electrons, and the two across it 1.20 each on average. These counts move charge from anions to cations, so they compare only between sites with like neighbours, and to about 0.03 electron. In our tests such counts followed large changes of a gradient, but not always those of about 10%.", "At Sr and Zn, a coarser mesh of k-points may change the gradient by up to a quarter, or by 0.04 × 10²¹ V/m² where it is small.", "The remaining notes are on the crystal's structure and ground state.", "Another structure of this formula, one built by analogy with a form of SrZn₂Sb₂, in space group P-3m1, lies 60 meV per atom below the crystal."]}, "run_times": {"this_property": ["r²SCAN+rVV10 single point with electric field gradients (5 atoms, 3,200 k-points, 800 eV cutoff): 27 s on 16 vCPUs (Intel Xeon).", "r²SCAN+rVV10 single point with electric field gradients (5 atoms, 1,600 k-points, 800 eV cutoff): 82 s on 4 vCPUs (Intel Xeon).", "r²SCAN+rVV10 single point (5 atoms, 800 k-points): 24 s on 4 vCPUs (Intel Xeon).", "Together these used 14 vCPU-minutes."]}}